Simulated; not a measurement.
{"formula": "SrTbCuS3", "space_group": "Cmcm", "property": "relaxed structure and formation energy", "method": {"name": "r²SCAN", "program": "our DFT code", "known_error": "On compounds of trivalent lanthanides with 4f in the core in our tests, it missed measured volumes by 1.5% and five formation enthalpies by 0.1 eV per atom on average. Its competing phases and elements may have used any of our builds. Put on one zero, their energies agreed within 0.13 meV per atom in nine of ten, but about one magnetic run in fifty ended in another state."}, "notes": ["A learned potential took the relaxation's first steps, and DFT finished it. No distortion of lower symmetry was looked for, except any that an order of spins or orbitals brings, so the crystal may be unstable against one.", "The hull is built from a list of measured and predicted phases of these elements, in the same method. Most of those were relaxed by a learned potential and then loosely by DFT, which in a few left the potential's cell as it was.", "A label such as S1 counts that element's sites, in the structure's order.", "Tb is calculated as trivalent, with its 4f electrons held in the core, so their moment and levels are left out. Its PAW file is pslibrary's, regenerated with an added f projector that was set by agreement with VASP.", "Holding 4f in the core leaves false steps in formation energy from one lanthanide to the next. The energy above the hull mostly cancels these steps. A frozen 4f shell overstates the lanthanides' contraction. In our r²SCAN tests against measured cells, insulators' volumes were typically 2% too large with Pr or Nd and 1 to 2% too small with Dy to Tm, against 0.5% too large with Y, La or Lu.", "r²SCAN puts Cu's and Ag's filled d levels too high, so such a compound's gap is typically 0.6 to 1.1 eV too narrow, and can close."], "values": {"formation_energy_eV_per_atom": -1.955, "energy_above_hull_meV_per_atom": 0, "band_gap_eV": 1.52, "gap_is_direct": false, "least_direct_gap_eV": 1.69, "density_g_per_cm3": 5.13, "volume_Å3_per_atom": 21.9, "magnetic_order_without_4f_moments": "none", "dimensions_of_bonding": 3, "is_polar": false, "nearest_neighbours_Å": {"Cu–S": 2.32, "Tb–S": 2.75, "Sr–S": 2.99}, "neighbours": {"Sr": "8 S (2 at 2.99, 4 at 3.08 and 2 at 3.60 Å) and 3 Cu (2 at 3.52 and 1 at 3.59 Å) [1 more S at 4.26 Å]", "Tb": "6 S at 2.75 Å and 4 Cu at 3.25 Å [TbS₆ octahedron]", "Cu": "4 S (2 at 2.32 and 2 at 2.38 Å) and 4 Tb at 3.25 Å [CuS₄ tetrahedron, angles 104 to 111°]", "S1": "2 Cu at 2.38 Å (111° apart), 2 Tb at 2.75 Å and 2 Sr at 2.99 Å", "S2": "1 Cu at 2.32 Å, 2 Tb at 2.75 Å and 3 Sr (2 at 3.08 and 1 at 3.60 Å)"}, "shortest_distances_of_other_pairs_Å": {"Sr–Sr": 3.94, "Tb–Tb": 3.94, "Cu–Cu": 3.94}, "lowest_mixture_of_other_formulas": [{"formula": "TbCuS2", "space_group": "P2_1/c", "share_of_atoms": 0.667, "formation_energy_eV_per_atom": -1.619, "structure_is_from": "the Materials Project"}, {"formula": "SrS", "space_group": "Fm-3m", "share_of_atoms": 0.333, "formation_energy_eV_per_atom": -2.464, "structure_is_from": "the Materials Project"}], "energy_above_that_mixture_meV_per_atom": -54}, "structure": {"cell": {"a": 3.94, "b": 13.015, "c": 10.248}, "sites": [["Sr", "4c", 0, 0.2515, 0.25], ["Tb", "4a", 0, 0, 0], ["Cu", "4c", 0, 0.5274, 0.25], ["S", "4c", 0, 0.9241, 0.25], ["S", "8f", 0, 0.3635, 0.571]], "relaxed_in": "r²SCAN", "before_relaxation": {"source": "a calculated one from the Alexandria database", "space_group": "Cmcm", "cell": {"a": 3.951, "b": 13.071, "c": 10.289}, "sites": [["Sr", "4c", 0, 0.2506, 0.25], ["Tb", "4a", 0, 0, 0], ["Cu", "4c", 0, 0.5269, 0.25], ["S", "4c", 0, 0.9231, 0.25], ["S", "8f", 0, 0.3636, 0.5709]]}}, "notes_on_the_results": {"notes": ["Through its 8 S, Sr shares faces with 2 Sr, edges with 4 Sr, 6 Tb and 3 Cu, and corners with 4 Tb and 4 Cu. Through its 6 S, Tb shares edges with 6 Sr, 2 Tb and 4 Cu, and corners with 4 Sr and 2 Tb (Tb–S–Tb 138°). Through its 4 S, Cu shares edges with 3 Sr and 4 Tb, and corners with 4 Sr and 2 Cu (Cu–S–Cu 111°).", "The formation energy is relative to fcc Sr (ferromagnetic in r²SCAN, unlike the real metal; the moments lower that metal by about 8 meV per Sr atom), hcp Tb (taken without spin, though weak 5d moments would lower that metal by about 20 meV per atom in r²SCAN with 4f frozen), fcc Cu and orthorhombic S₈.", "Another structure of this formula, one built by analogy with a form of SrGdCuS₃, in space group Pnma, lies 2 meV per atom below the crystal, which counts as a tie, and has nearly the same volume.", "The relaxed crystal is itself among the listed phases, one built by analogy with a form of SrLuCuS₃.", "No moments survive from a start with parallel spins.", "The band gap is indirect, from Γ to the zone-boundary point k = (0, 1, 0). The least direct gap lies at the zone-boundary point k = (0, 1, 0). Here k is in the reciprocal axes of the conventional cell."]}, "run_times": {"relaxation_and_ground_state": ["The learned potential PET-OMat, first guess at the structure, which DFT may not use (12 atoms): 9 s on 4 vCPUs (AMD EPYC).", "Our DFT code, r²SCAN single point, 2 runs (12 atoms): 20 s (48 k-points, spin-polarised) and 28 s (180 k-points) on 4 vCPUs (Intel Xeon).", "Our DFT code, r²SCAN relaxation (12 atoms, 48 k-points, 6 steps): 43 s on 4 vCPUs (Intel Xeon).", "Our DFT code, r²SCAN single point with band energies, 2 runs (12 atoms, 48 k-points): 15 s (bands at 8 k-points) and 36 s (bands at 50 k-points) on 4 vCPUs (Intel Xeon).", "Together these used 10 vCPU-minutes."]}}